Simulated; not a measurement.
{"series": "Mn adatoms on Cu(110), under strain", "what_changes": "the biaxial strain", "about": "These values are gathered from the members' own records, and the series may have further members that aren't given here. A pair of members is compared in the methods that have both. The methods disagree on it if two put it in opposite orders, each by more than any stated margin, and it's otherwise too close to tell if one is within that margin. Signs are counted likewise. A percentage is null where the mean size is within the margin. Agreement between methods doesn't show that they're right.", "quantities": [{"quantity": "barrier for hopping, in the easiest direction, in eV", "methods_and_checks": [{"for": ["3% of biaxial compression", "1.5% of biaxial compression", "1.5% of biaxial tension", "3% of biaxial tension"], "about": "Plane-wave PAW in the DFT code. Sites and paths were searched on a learned potential that was corrected to each member's first method, and were converged in every semilocal one, while any hybrid's values are single points. A barrier for hopping is the highest saddle on the lowest route that was found from the adatom's lowest site to a copy of it, less that site's energy. On flat faces, mostly of metals, r²SCAN+rVV10's barriers have a median error of 26% against 87 measurements, which misses our mark of 20%. No strained, capped, alloyed or partly covered metal was among them."}, {"for": ["no strain"], "about": "Plane-wave PAW in the DFT code. Sites and paths were searched on a learned potential that was corrected to each member's first method, and were converged in every semilocal one, while any hybrid's values are single points. A barrier for hopping is the highest saddle on the lowest route that was found from the adatom's lowest site to a copy of it, less that site's energy. On flat faces, mostly of metals, r²SCAN+rVV10's barriers have a median error of 26% against 87 measurements, which misses our mark of 20%."}], "members": [{"member": "3% of biaxial compression", "r²SCAN+rVV10": 0.144, "PBEsol": 0.173, "RPBE": 0.143}, {"member": "1.5% of biaxial compression", "r²SCAN+rVV10": 0.149, "PBEsol": 0.175, "RPBE": 0.147}, {"member": "no strain", "r²SCAN+rVV10": 0.14, "PBEsol": 0.165, "RPBE": 0.141}, {"member": "1.5% of biaxial tension", "note": "Its own record lists a doubt, and the adatom is only metastable on the surface.", "r²SCAN+rVV10": 0.128, "PBEsol": 0.152, "RPBE": 0.13}, {"member": "3% of biaxial tension", "note": "Its own record lists a doubt, and the adatom is only metastable on the surface. A rearranged structure has an adsorption energy of -3.38 eV in r²SCAN+rVV10.", "r²SCAN+rVV10": 0.115, "PBEsol": 0.136, "RPBE": 0.117}], "agreement": {"margin": 0.02, "all methods": {"on_each_member's_sign": {"agree": 5, "disagree": 0}, "on_each_pair's_order": {"agree": 3, "disagree": 0, "too_close_to_tell": 7}}, "PBEsol against r²SCAN+rVV10": {"on_each_member's_sign": {"agree": 5, "disagree": 0}, "on_each_pair's_order": {"agree": 4, "disagree": 0, "too_close_to_tell": 6}, "mean_difference": 0.025, "mean_absolute_difference_as_percent_of_the_mean_size": 18.5, "mean_absolute_difference_in_changes_between_members_as_percent_of_their_mean_size": null}, "RPBE against r²SCAN+rVV10": {"on_each_member's_sign": {"agree": 5, "disagree": 0}, "on_each_pair's_order": {"agree": 3, "disagree": 0, "too_close_to_tell": 7}, "mean_difference": 0.0004, "mean_absolute_difference_as_percent_of_the_mean_size": 1.2, "mean_absolute_difference_in_changes_between_members_as_percent_of_their_mean_size": null}}}, {"quantity": "barrier for hopping, in any other direction, in eV", "methods_and_checks": [{"for": ["3% of biaxial compression", "1.5% of biaxial compression", "1.5% of biaxial tension", "3% of biaxial tension"], "about": "Plane-wave PAW in the DFT code. Sites and paths were searched on a learned potential that was corrected to each member's first method, and were converged in every semilocal one, while any hybrid's values are single points. A barrier for hopping is the highest saddle on the lowest route that was found from the adatom's lowest site to a copy of it, less that site's energy. On flat faces, mostly of metals, r²SCAN+rVV10's barriers have a median error of 26% against 87 measurements, which misses our mark of 20%. No strained, capped, alloyed or partly covered metal was among them."}, {"for": ["no strain"], "about": "Plane-wave PAW in the DFT code. Sites and paths were searched on a learned potential that was corrected to each member's first method, and were converged in every semilocal one, while any hybrid's values are single points. A barrier for hopping is the highest saddle on the lowest route that was found from the adatom's lowest site to a copy of it, less that site's energy. On flat faces, mostly of metals, r²SCAN+rVV10's barriers have a median error of 26% against 87 measurements, which misses our mark of 20%."}], "members": [{"member": "3% of biaxial compression", "r²SCAN+rVV10": 1.023, "PBEsol": 1.195, "RPBE": 0.942}, {"member": "1.5% of biaxial compression", "r²SCAN+rVV10": 1.029, "PBEsol": 1.206, "RPBE": 0.955}, {"member": "no strain", "r²SCAN+rVV10": 1.063, "PBEsol": 1.24, "RPBE": 0.982}, {"member": "1.5% of biaxial tension", "note": "Its own record lists a doubt, and the adatom is only metastable on the surface.", "r²SCAN+rVV10": 1.088, "PBEsol": 1.254, "RPBE": 0.998}, {"member": "3% of biaxial tension", "note": "Its own record lists a doubt, and the adatom is only metastable on the surface. A rearranged structure has an adsorption energy of -3.38 eV in r²SCAN+rVV10.", "r²SCAN+rVV10": 1.096, "PBEsol": 1.232, "RPBE": 1.006}], "agreement": {"margin": 0.02, "all methods": {"on_each_member's_sign": {"agree": 5, "disagree": 0}, "on_each_pair's_order": {"agree": 6, "disagree": 0, "too_close_to_tell": 4}}, "PBEsol against r²SCAN+rVV10": {"on_each_member's_sign": {"agree": 5, "disagree": 0}, "on_each_pair's_order": {"agree": 6, "disagree": 0, "too_close_to_tell": 4}, "mean_difference": 0.166, "mean_absolute_difference_as_percent_of_the_mean_size": 15.6, "mean_absolute_difference_in_changes_between_members_as_percent_of_their_mean_size": 45.4}, "RPBE against r²SCAN+rVV10": {"on_each_member's_sign": {"agree": 5, "disagree": 0}, "on_each_pair's_order": {"agree": 7, "disagree": 0, "too_close_to_tell": 3}, "mean_difference": -0.0832, "mean_absolute_difference_as_percent_of_the_mean_size": 7.9, "mean_absolute_difference_in_changes_between_members_as_percent_of_their_mean_size": 20.0}}}, {"quantity": "barrier for exchange with a surface atom, in eV", "methods_and_checks": [{"for": ["3% of biaxial compression", "1.5% of biaxial compression", "1.5% of biaxial tension", "3% of biaxial tension"], "about": "Plane-wave PAW in the DFT code. Sites and paths were searched on a learned potential that was corrected to each member's first method, and were converged in every semilocal one, while any hybrid's values are single points. In an exchange the adatom takes a surface atom's place, and that atom becomes the adatom. On flat faces, mostly of metals, r²SCAN+rVV10's barriers have a median error of 26% against 87 measurements, which misses our mark of 20%. No strained, capped, alloyed or partly covered metal was among them."}, {"for": ["no strain"], "about": "Plane-wave PAW in the DFT code. Sites and paths were searched on a learned potential that was corrected to each member's first method, and were converged in every semilocal one, while any hybrid's values are single points. In an exchange the adatom takes a surface atom's place, and that atom becomes the adatom. On flat faces, mostly of metals, r²SCAN+rVV10's barriers have a median error of 26% against 87 measurements, which misses our mark of 20%."}], "members": [{"member": "3% of biaxial compression", "r²SCAN+rVV10": 0.159, "PBEsol": 0.148, "RPBE": 0.101}, {"member": "1.5% of biaxial compression", "r²SCAN+rVV10": 0.22, "PBEsol": 0.208, "RPBE": 0.154}, {"member": "no strain", "r²SCAN+rVV10": 0.248, "PBEsol": 0.244, "RPBE": 0.187}, {"member": "1.5% of biaxial tension", "note": "Its own record lists a doubt, and the adatom is only metastable on the surface.", "r²SCAN+rVV10": 0.255, "PBEsol": 0.257, "RPBE": 0.198}, {"member": "3% of biaxial tension", "note": "Its own record lists a doubt, and the adatom is only metastable on the surface. A rearranged structure has an adsorption energy of -3.38 eV in r²SCAN+rVV10.", "r²SCAN+rVV10": 0.263, "PBEsol": 0.243, "RPBE": 0.188}], "agreement": {"margin": 0.02, "all methods": {"on_each_member's_sign": {"agree": 5, "disagree": 0}, "on_each_pair's_order": {"agree": 7, "disagree": 0, "too_close_to_tell": 3}}, "PBEsol against r²SCAN+rVV10": {"on_each_member's_sign": {"agree": 5, "disagree": 0}, "on_each_pair's_order": {"agree": 7, "disagree": 0, "too_close_to_tell": 3}, "mean_difference": -0.009, "mean_absolute_difference_as_percent_of_the_mean_size": 4.3, "mean_absolute_difference_in_changes_between_members_as_percent_of_their_mean_size": 21.4}, "RPBE against r²SCAN+rVV10": {"on_each_member's_sign": {"agree": 5, "disagree": 0}, "on_each_pair's_order": {"agree": 7, "disagree": 0, "too_close_to_tell": 3}, "mean_difference": -0.0634, "mean_absolute_difference_as_percent_of_the_mean_size": 27.7, "mean_absolute_difference_in_changes_between_members_as_percent_of_their_mean_size": 18.1}}}, {"quantity": "adsorption energy, in eV", "methods_and_checks": ["Plane-wave PAW in the DFT code. Sites and paths were searched on a learned potential that was corrected to each member's first method, and were converged in every semilocal one, while any hybrid's values are single points. An adsorption energy is from the clean slab and the free atom, and is negative where the atom binds. Against 26 measured adsorption energies of metal atoms, nearly all on metals, r²SCAN+rVV10's median error is 26% (0.53 eV; always guessing the measured median gives 15%), and it binds too strongly in 21. That misses our mark of 10%."], "members": [{"member": "3% of biaxial compression", "r²SCAN+rVV10": -3.097, "PBEsol": -3.382, "RPBE": -2.454}, {"member": "1.5% of biaxial compression", "r²SCAN+rVV10": -3.044, "PBEsol": -3.333, "RPBE": -2.416}, {"member": "no strain", "r²SCAN+rVV10": -3.096, "PBEsol": -3.378, "RPBE": -2.437}, {"member": "1.5% of biaxial tension", "note": "Its own record lists a doubt, and the adatom is only metastable on the surface.", "r²SCAN+rVV10": -3.149, "PBEsol": -3.427, "RPBE": -2.48}, {"member": "3% of biaxial tension", "note": "Its own record lists a doubt, and the adatom is only metastable on the surface. A rearranged structure has an adsorption energy of -3.38 eV in r²SCAN+rVV10.", "r²SCAN+rVV10": -3.191, "PBEsol": -3.471, "RPBE": -2.537}], "agreement": {"margin": 0.02, "all methods": {"on_each_member's_sign": {"agree": 5, "disagree": 0}, "on_each_pair's_order": {"agree": 9, "disagree": 0, "too_close_to_tell": 1}}, "PBEsol against r²SCAN+rVV10": {"on_each_member's_sign": {"agree": 5, "disagree": 0}, "on_each_pair's_order": {"agree": 9, "disagree": 0, "too_close_to_tell": 1}, "mean_difference": -0.283, "mean_absolute_difference_as_percent_of_the_mean_size": 9.1, "mean_absolute_difference_in_changes_between_members_as_percent_of_their_mean_size": 7.8}, "RPBE against r²SCAN+rVV10": {"on_each_member's_sign": {"agree": 5, "disagree": 0}, "on_each_pair's_order": {"agree": 9, "disagree": 0, "too_close_to_tell": 1}, "mean_difference": 0.651, "mean_absolute_difference_as_percent_of_the_mean_size": 20.9, "mean_absolute_difference_in_changes_between_members_as_percent_of_their_mean_size": 28.2}}}]}